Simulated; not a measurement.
{"formula": "HgS", "space_group": "P3_221", "property": "point defect", "of": {"defect": "Dy on Hg's site"}, "method": {"name": "r²SCAN+rVV10 supercell at one k-point, searched from several starting structures in PBEsol, corrected for its size, and set against HSE06's band edges, with the energies of the states that are stable or nearly so from a larger supercell of 144 atoms, with the 4f electrons of Dy held in the core, as many as Dy³⁺ has", "program": "VASP 6.6.1, with our DFT code for the band edges and the permittivity, and pydefect 0.10.1 for the correction", "known_error": "This sort of defect wasn't checked systematically, but donors' levels deeper than 0.1 eV were 0.4 eV from measured ones on average, and anion vacancies' 0.6 eV; any level at which the 4f shell of Dy gains or loses an electron is missing, and so is any charge that needs one; formation energies were 0.5 eV off for Schottky and Frenkel pairs, nearly all in halides, and a like calculation of neutral oxygen vacancies was 0.8 eV off; those tests had no larger supercell."}, "notes": ["Charges from +1 to −1 were calculated, in a supercell of 54 atoms whose images lie 12.0 Å apart. There, at one mean-value k-point, away from Γ, VASP relaxed nine defect structures with PBEsol, and then, with r²SCAN+rVV10, the best at each charge that the defect held. A relaxation stops, often at its first step in the second functional, once it is predicted to gain under 4 meV more in the first or 8 meV in the second, and that gain is counted. One that runs out of steps may have up to 50 meV left. The size correction (after Kumagai and Oba) uses a static permittivity of 15 to 21 by axis.", "This Dy has its usual valence at a charge of +1, so at −1 the last electrons may be trapped on the host's atoms beside it. Only the nearest neighbours are listed, so longer bonds may be left out.", "The remaining notes are on the crystal's structure and ground state.", "The gap in r²SCAN+rVV10 is typically 20 to 30% too narrow, by our tests."], "values": {"host_band_gap_eV": 2.21, "stable_charges": [1, -1], "transition_levels": [{"charges": "+1/-1", "above_valence_band_eV": 2.01, "below_conduction_band_eV": 0.2}], "formation_energy_with_fermi_level_at_valence_band_top_eV": {"+1": -0.04, "-1": 3.99}, "formation_energy_with_fermi_level_in_mid_gap_eV": 1.07, "growth_for_these_energies": {"favours_the_defect": "most", "chemical_potentials_from_elements_at_0_K_eV": {"Dy": -5.38, "Hg": 0.0}, "in_equilibrium_with": ["elemental Hg", "solid Dy₂S₃ from the Materials Project"]}}, "structure": {"cell": {"a": 4.161, "c": 9.534}, "sites": [["Hg", "3a", 0.2768, 0, "2/3"], ["S", "3b", 0.5076, 0, "1/6"]], "relaxed_in": "r²SCAN+rVV10", "starting_structure": "a measured one from the Crystallography Open Database"}, "ground_state": {"method": "r²SCAN+rVV10", "program": "our DFT code", "energy_above_hull_meV_per_atom": 0, "magnetic_order": "none"}, "notes_on_the_results": {"notes": ["Aligned by the mean electrostatic potential, HSE06's valence-band top lies 0.36 eV below r²SCAN+rVV10's, and its conduction-band bottom 0.20 eV above r²SCAN+rVV10's, whose gap is 1.65 eV with the supercell's settings. These values leave out spin–orbit coupling, which narrows the ground state's gap by 0.02 eV. Unless it is said below, a deep level stays put while those edges move, so its depth changes by that edge's shift.", "With r²SCAN+rVV10, VASP also relaxed the states that are stable or nearly so in a larger supercell, of 144 atoms whose images lie 15.7 Å apart, and corrected them likewise. That changed their energies by +0.08 eV at +1 and +0.08 eV at −1. The results include those changes, while the structures and any other state's energy are the first cell's. Counting from the valence-band top, the first cell alone gave (+1/−1) at 2.02 eV.", "The level (+1/−1) takes more than one electron at once (negative U), and there the charge 0 lies 0.17 eV higher by a hydrogen-like estimate.", "At a charge of +1, it has 6 S at 2.62 to 2.90 Å, where Hg had 2 S at 2.39 Å, and lies 0.4 Å off the site. At a charge of −1, it has 5 S at 2.63 to 2.81 Å, where Hg had 2 S at 2.39 Å, and lies 0.4 Å off the site, and one S atom has moved 0.8 Å towards the defect's site.", "The 4f electrons of Dy are held in the core, so any band edge, level or trapping that they would bring is left out. At a charge of −1 the extra electrons spread widely from each of the search's usual starting structures that settled in PBEsol, whose conduction band lies too low. So three distorted starting structures were relaxed again at a k-point where that band lies 0.53 eV higher. The lowest structure that kept those electrons localised was relaxed in r²SCAN+rVV10 at the usual k-point, and kept them there too.", "With the Fermi level less than 0.04 eV above the valence-band top its energy is below zero, so it would form until it had pushed the Fermi level back."]}, "run_times": {"this_property": ["Our DFT code, r²SCAN single point, 2 runs (6 atoms): 6 s (72 k-points) and 11 s (300 k-points) on 4 vCPUs (AMD EPYC).", "Our DFT code, r²SCAN single point with band energies, 4 runs (6 atoms): from 6 s (72 k-points, bands at 12 k-points) to 11 s (72 k-points, bands at 69 k-points) on 4 vCPUs (AMD EPYC), summing to 30 s.", "Our DFT code, HSE06 single point with band energies (6 atoms, 72 k-points, bands at 2 k-points): 20 s on 16 vCPUs (AMD EPYC).", "Our DFT code, r²SCAN DFPT Γ-point phonons, permittivity and Born charges with their ground state (6 atoms, 144 k-points, further k-points of its own for the field's response): 19 s on 16 vCPUs (AMD EPYC).", "pydefect, finite-size charge corrections, 11 runs: 2 to 3 s each on 4 vCPUs, summing to 23 s.", "Its runs, timed or not, include those on the perfect crystal, and any on an element, but not those behind its hull of competing phases."]}}